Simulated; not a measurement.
{"formula": "Y5AgGa4", "space_group": "P4/mmm", "property": "electric field gradients and quadrupole couplings", "method": {"name": "r²SCAN", "program": "dft", "known_error": "In our tests on 74 crystals, 83 quadrupole couplings of various elements lay typically 10% from the measured ones, and within 25% four times in five, though small ones can be far off."}, "notes": ["The gradients are for atoms at rest. Vzz is the tensor's principal value of largest size. A coupling is the size of eQVzz/h, for the isotope's tabulated quadrupole moment Q (Stone, IAEA, INDC(NDS)-0833, 2021). A site's number counts its element's sites in the structure's order."], "caution": "Some of these results are doubtful; see the notes after them.", "structure": {"cell": {"a": 3.571, "c": 17.981}, "sites": [["Y", "1a", 0, 0, 0], ["Y", "2g", 0, 0, 0.198], ["Y", "2g", 0, 0, 0.3963], ["Ag", "1d", 0.5, 0.5, 0.5], ["Ga", "2h", 0.5, 0.5, 0.0986], ["Ga", "2h", 0.5, 0.5, 0.2986]], "relaxed_in": "r²SCAN", "starting_structure": "a calculated one from the Alexandria database"}, "values": {"sites": {"Y1": {"Vzz_1e21_V_per_m2": -0.12, "asymmetry": 0.0}, "Y2": {"Vzz_1e21_V_per_m2": -0.27, "asymmetry": 0.0}, "Y3": {"Vzz_1e21_V_per_m2": -1.01, "asymmetry": 0.0}, "Ag": {"Vzz_1e21_V_per_m2": 0.53, "asymmetry": 0.0}, "Ga1": {"Vzz_1e21_V_per_m2": 0.27, "asymmetry": 0.0, "Vzz_axis": "along c", "isotope": "69Ga", "quadrupole_coupling_size_MHz": 1.12, "highest_NQR_line_MHz": 0.562}, "Ga2": {"Vzz_1e21_V_per_m2": -1.98, "asymmetry": 0.0, "Vzz_axis": "along c", "isotope": "69Ga", "quadrupole_coupling_size_MHz": 8.2, "highest_NQR_line_MHz": 4.1}}}, "ground_state": {"method": "r²SCAN", "program": "dft", "energy_above_hull_meV_per_atom": 91, "magnetic_order": "none"}, "notes_on_the_results": {"notes": ["At Ga1, a coarser mesh of k-points changes the gradient by 18%.", "By Löwdin's projections, Ga1's p orbital along the axis of Vzz holds 0.77 electrons, and the two across it 0.78 each on average; Ga2's p orbital along the axis of Vzz holds 0.87 electrons, and the two across it 0.78 each on average. These counts move charge from anions to cations, so they compare only between sites with like neighbours, and to about 0.03 electron. In our tests an imbalance of under 0.2 electron followed the gradient poorly.", "At Y1, Y2, Y3 and Ag, a coarser mesh of k-points may change the gradient by up to a quarter, or by 0.04 × 10²¹ V/m² where it is small."]}, "run_times": {"this_property": ["r²SCAN single point with electric field gradients (10 atoms, 1,734 k-points): 19 s on 16 vCPUs (AMD EPYC).", "r²SCAN single point with electric field gradients (10 atoms, 800 k-points): 22 s on 4 vCPUs (AMD EPYC).", "r²SCAN single point (10 atoms, 392 k-points): 20 s on 4 vCPUs (AMD EPYC).", "Together these used 7.9 vCPU-minutes."]}}